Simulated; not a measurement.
{"formula": "Fe4RhPt", "space_group": "Cmmm", "property": "relaxed structure and formation energy", "method": {"name": "r²SCAN", "program": "dft", "known_error": "On magnetic metals in our tests, it missed measured formation enthalpies by 0.08 eV per atom and volumes by 2% on average. Its competing phases and elements may have used any of our builds. Put on one zero, their energies agreed within 0.13 meV per atom in nine of ten, but about one magnetic run in fifty ended in another state."}, "notes": ["A learned potential took the relaxation's first steps, and DFT finished it. No distortion of lower symmetry was looked for, except any that an order of spins or orbitals brings, so the crystal may be unstable against one.", "The values with spin–orbit coupling rest on a further run, with no atom moved and the spins started along c. All the others leave it out.", "The hull is built from a list of measured and predicted phases of these elements, in the same method. Most of those were relaxed by a learned potential and then loosely by DFT, which in a few left the potential's cell as it was.", "In our tests the cohesive energies of 22 transition metals missed by 0.4 eV per atom on average, and a compound carries its elements' errors in proportion.", "The states at the Fermi level are averaged over about 0.1 eV.", "A label such as Fe1 counts that element's sites, in the structure's order.", "The formation energy is relative to ferromagnetic bcc Fe, fcc Rh and fcc Pt.", "Our list of phases has no other structure of this formula, so none was compared.", "r²SCAN puts the magnetic metals Cr, Fe and Co too low in energy beside many of their compounds, so one that has been made can seem unstable, most of all where that element is among its competing phases. In our tests, the formation energies of CoSb, Co₂P, Zr₂Co, HfCo₂, FeGe, FeSi and Cr₃Si lay about 0.1 to 0.2 eV per atom above measured ones, but those of Pt's alloys with Cr or Fe (CrPt₃, FePt, FePt₃ and Fe₃Pt) lay about as far below.", "The magnetic orders were compared without spin–orbit coupling, which is strong on Rh, and can change which is lowest.", "r²SCAN can give a metal moments that are too large, or that the real one lacks, and can choose the wrong order."], "values": {"formation_energy_eV_per_atom": -0.21, "energy_above_hull_meV_per_atom": 15, "cohesive_energy_eV_per_atom": 5.17, "band_gap_eV": 0.0, "states_at_fermi_level_per_eV_per_atom": 0.72, "unenhanced_sommerfeld_coefficient_mJ_per_K2_per_mol_of_atoms": 1.69, "density_g_per_cm3": 11.07, "volume_Å3_per_atom": 13.03, "magnetic_order": "ferromagnetic", "kind_of_order_is_decided_in_this_method": true, "net_moment_μB_per_formula_unit": 13.55, "formation_energy_with_spin_orbit_eV_per_atom": -0.206, "band_gap_with_spin_orbit_eV": 0.0, "states_at_fermi_level_with_spin_orbit_per_eV_per_atom": 0.68, "dimensions_of_bonding": 3, "is_polar": false, "nearest_neighbours_Å": {"Fe–Fe": 2.49, "Fe–Pt": 2.61, "Fe–Rh": 2.61}, "neighbours": {"Fe1": "8 Fe (4 at 2.50 and 4 at 2.91 Å), 3 Rh (2 at 2.61 and 1 at 3.01 Å) and 2 Pt at 2.61 Å", "Fe2": "8 Fe (2 at 2.49, 2 at 2.50 and 4 at 2.91 Å), 3 Pt (2 at 2.61 and 1 at 3.01 Å) and 2 Rh at 2.61 Å", "Rh": "10 Fe (8 at 2.61 and 2 at 3.01 Å) and 4 Pt at 2.91 Å", "Pt": "10 Fe (8 at 2.61 and 2 at 3.01 Å) and 4 Rh at 2.91 Å"}, "lowest_mixture_of_other_formulas": [{"formula": "Fe3Pt", "space_group": "Pm-3n", "share_of_atoms": 0.444, "formation_energy_eV_per_atom": -0.207, "structure_is_from": "Alexandria"}, {"formula": "Fe5Rh3", "space_group": "Cmmm", "share_of_atoms": 0.444, "formation_energy_eV_per_atom": -0.212, "structure_is_from": "Alexandria"}, {"formula": "FePt", "space_group": "P4/mmm", "share_of_atoms": 0.111, "formation_energy_eV_per_atom": -0.341, "structure_is_from": "the Materials Project"}], "energy_above_that_mixture_meV_per_atom": 15}, "structure": {"cell": {"a": 4.12, "b": 9.213, "c": 4.12}, "sites": [["Fe", "4i", 0, 0.3265, 0], ["Fe", "4j", 0, 0.1737, 0.5], ["Rh", "2a", 0, 0, 0], ["Pt", "2c", 0.5, 0, 0.5]], "relaxed_in": "r²SCAN", "before_relaxation": {"source": "a calculated one from the Alexandria database", "space_group": "Cmmm", "cell": {"a": 4.14, "b": 9.206, "c": 4.145}, "sites": [["Fe", "4i", 0, 0.3246, 0], ["Fe", "4j", 0, 0.1759, 0.5], ["Rh", "2a", 0, 0, 0], ["Pt", "2c", 0.5, 0, 0.5]]}}, "notes_on_the_results": {"notes": ["The Fe₃Pt in the mixture lies 52 meV per atom below a measured form, which is in space group Pm-3m (COD 1523353)."]}, "run_times": {"relaxation_and_ground_state": ["The learned potential PET-OMat, first guess at the structure, which DFT may not use (6 atoms): 10 s on 4 vCPUs (AMD EPYC).", "r²SCAN single point, 19 runs: from 11 s (6 atoms, 120 k-points, spin-polarised) to 75 s (12 atoms, 240 k-points, spin-polarised, light settings) on 4 vCPUs (Intel Xeon), summing to 11 min.", "r²SCAN single point, 15 runs (12 atoms, spin-polarised): from 5 s (200 k-points, light settings) to 20 s (240 k-points, light settings) on 16 vCPUs, summing to 2.6 min.", "r²SCAN relaxation, 6 runs (spin-polarised): from 11 s (6 atoms, 480 k-points, 6 steps) to 52 s (12 atoms, 280 k-points, 4 steps) on 16 vCPUs, summing to 2.9 min.", "r²SCAN single point with band energies (6 atoms, 1,152 k-points, bands at 456 k-points, spin-polarised): 22 s on 16 vCPUs (AMD EPYC).", "r²SCAN single point with density of states (6 atoms, 300 k-points, 2,400-point k-mesh for the density of states, spin-polarised): 11 s on 16 vCPUs (AMD EPYC).", "r²SCAN+SOC single point with density of states (6 atoms, 300 k-points, 2,400-point k-mesh for the density of states): 20 s on 16 vCPUs (AMD EPYC).", "Together these used 2.4 vCPU-hours."]}}